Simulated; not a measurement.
{"material": "amorphous Sc₀.₉Hf₀.₁O₁.₅₅ on GaN", "family": "amorphous insulators on GaN and silicon carbide", "design": {"channel": "GaN", "host": "Sc", "guest": "Hf", "share": 0.1, "nitrogen": 0}, "what": "one cell of amorphous Sc₀.₉Hf₀.₁O₁.₅₅", "formula": "Hf4Sc36O62", "method": "Quenched from the melt with the learned potential PET-MAD, which also gave the vibrations, and relaxed with its cell in r²SCAN (our DFT code). The gap with vibrations is from one snapshot, so its difference from the gap at rest is noisy. A gap is at Γ. It passes over one filled level for every 20 anions, and up to as many empty ones that are spread over fewer than ten atoms. Our DFT code is version 0.2.0, and VASP is version 6.6.1, in our patched build r10. PET-MAD gives forces in two ways, as the gradient of its energy and by a quicker direct prediction, which needn't agree with it. This cell was quenched with the gradient, and the glasses in the method's own check against measurements with the direct forces. The optical permittivity is from r²SCAN in VASP.", "check_against_measurements": {"summary": "Barriers for holes were compared with 18 photoemission values from three groups, mostly of simple oxides on GaN. A change of insulator within one group's values was 0.63 eV off, against 1.03 eV for predicting no change, but among the metal oxides alone it was hardly better than predicting no change. Barriers for electrons failed the same check (1.6 eV off, no better than no change), and oxynitrides, the interface's own dipole and the other properties are unchecked.", "properties": {"barrier for holes": {"bar": "missed, with an error in a change of 0.63 eV, where 0.5 was allowed and predicting no change gives 1.03", "least_change_taken_as_resolved": "0.65 eV"}}, "failed": {"barrier for electrons": "an error in a change of 1.63 eV, against a bar of 0.50 and 1.60 for predicting no change"}}, "known_limit": "Against 12 measured cases on GaN and SiC, ten of this method's conduction edges were within about 0.8 eV, as often high as low. MgO's was about 3 eV too low, and that of an oxide of Al and Ti 1.5 eV too high. So a change in the barrier for electrons between insulators was no better than predicting none.", "caveats": ["By our own rule, a cell is partly crystallised if its cations' strongest Bragg peak is over half a perfect crystal's. Glassy ones have 0.15 to 0.4 of it, and some lie between.", "The hybrid's gaps of these glasses can miss those of real films by about 2 eV either way. Silica's is 9.9 eV against a measured 8.9 (Afanas'ev and Stesmans, 2000), and MgO's barriers on GaN are 2.3 eV for holes and 0.1 for electrons, against a measured 1.2 and 2.8 (Supardan and colleagues, 2019)."], "quench_ps": 14.4, "partly_crystallised": false, "density_g_cm3": 4.424, "optical_permittivity_zz": 4.265, "gap_ev": {"r2scan": 4.36, "hse06": 5.614, "dielectric_dependent_pbe0": 6.22, "dielectric_dependent_pbe0_with_vibrations": 5.913}, "cations": {"Hf": {"anions_around": 6.5, "median_bond_angstrom": 2.105}, "Sc": {"anions_around": 6.0, "median_bond_angstrom": 2.114}}, "largest_force_left_ev_angstrom": 0.03, "structure_from_learned_potential": {"lattice_angstrom": [[10.794, 0.0, 0.0], [0.0, 10.794, 0.0], [0.0, 0.0, 10.794]], "sites_fractional": [["Hf", 0.6085, 0.3929, 0.6669], ["O", 0.9652, 0.4144, 0.6755], ["Sc", 0.8952, 0.0267, 0.161], ["Sc", 0.9925, 0.3537, 0.082], ["Sc", 0.4049, 0.251, 0.178], ["O", 0.0184, 0.3569, 0.9039], ["O", 0.4352, 0.1606, 0.5176], ["Sc", 0.2506, 0.4986, 0.1829], ["O", 0.8689, 0.7829, 0.3563], ["O", 0.2613, 0.6125, 0.0303], ["O", 0.7234, 0.0564, 0.8128], ["Sc", 0.4189, 0.4166, 0.9266], ["O", 0.8663, 0.5599, 0.4418], ["O", 0.2762, 0.9526, 0.5838], ["O", 0.6523, 0.4218, 0.2697], ["Sc", 0.7899, 0.3822, 0.4228], ["Sc", 0.4266, 0.7061, 0.0722], ["Sc", 0.7195, 0.6494, 0.5373], ["Hf", 0.1788, 0.6616, 0.8711], ["Sc", 0.9674, 0.7762, 0.7222], ["O", 0.7338, 0.0174, 0.5673], ["Sc", 0.1235, 0.351, 0.7501], ["O", 0.9465, 0.1222, 0.5323], ["O", 0.3465, 0.0788, 0.2205], ["Sc", 0.3346, 0.5492, 0.6525], ["O", 0.7101, 0.9782, 0.3045], ["O", 0.247, 0.4838, 0.8141], ["O", 0.3529, 0.6986, 0.5222], ["Sc", 0.8676, 0.4596, 0.8298], ["Sc", 0.1073, 0.0155, 0.8936], ["O", 0.4887, 0.9446, 0.4023], ["Sc", 0.6294, 0.1101, 0.4399], ["Sc", 0.6971, 0.9393, 0.9667], ["Sc", 0.0354, 0.5127, 0.5312], ["O", 0.7417, 0.3088, 0.7971], ["Sc", 0.7067, 0.2492, 0.1798], ["O", 0.5302, 0.8149, 0.1892], ["Sc", 0.881, 0.9334, 0.4652], ["Sc", 0.7127, 0.7932, 0.2593], ["O", 0.7564, 0.114, 0.0571], ["Sc", 0.5231, 0.0016, 0.2088], ["O", 0.0962, 0.838, 0.8481], ["O", 0.3036, 0.8556, 0.0498], ["Sc", 0.1594, 0.882, 0.1691], ["O", 0.9899, 0.9986, 0.3187], ["O", 0.2512, 0.8585, 0.3389], ["O", 0.7997, 0.6336, 0.1717], ["O", 0.0522, 0.9918, 0.0643], ["Sc", 0.4333, 0.7668, 0.3555], ["Sc", 0.4101, 0.939, 0.9207], ["O", 0.2291, 0.2167, 0.666], ["O", 0.1801, 0.1588, 0.432], ["O", 0.6477, 0.4779, 0.5018], ["O", 0.8037, 0.8201, 0.8488], ["O", 0.4921, 0.5106, 0.77], ["Sc", 0.4135, 0.8286, 0.6507], ["O", 0.3322, 0.7289, 0.7816], ["O", 0.9865, 0.3639, 0.4175], ["O", 0.9895, 0.6235, 0.8709], ["Sc", 0.323, 0.0296, 0.4074], ["Sc", 0.8819, 0.7176, 0.0038], ["O", 0.4951, 0.971, 0.7399], ["O", 0.8017, 0.8669, 0.0968], ["O", 0.0623, 0.4912, 0.1861], ["O", 0.8034, 0.2126, 0.3342], ["O", 0.5533, 0.3106, 0.0455], ["O", 0.1058, 0.6406, 0.399], ["O", 0.552, 0.8018, 0.9342], ["Sc", 0.5109, 0.493, 0.3727], ["O", 0.4384, 0.4243, 0.5509], ["Sc", 0.1719, 0.7797, 0.5042], ["Hf", 0.0057, 0.1903, 0.3627], ["O", 0.3954, 0.6112, 0.2479], ["Sc", 0.8256, 0.1593, 0.6817], ["O", 0.0343, 0.7453, 0.1418], ["Sc", 0.6909, 0.898, 0.701], ["O", 0.4926, 0.264, 0.7922], ["O", 0.0073, 0.1057, 0.7649], ["O", 0.5324, 0.0413, 0.0137], ["Sc", 0.3025, 0.3037, 0.4936], ["O", 0.7588, 0.5839, 0.9407], ["O", 0.2836, 0.0576, 0.8553], ["Sc", 0.6843, 0.5052, 0.0947], ["O", 0.2002, 0.438, 0.5747], ["O", 0.1075, 0.6632, 0.6536], ["O", 0.7287, 0.5399, 0.7082], ["O", 0.0362, 0.8928, 0.5746], ["Sc", 0.6351, 0.1995, 0.9113], ["O", 0.8214, 0.7942, 0.6034], ["O", 0.8104, 0.3735, 0.0726], ["Hf", 0.9637, 0.6369, 0.2799], ["O", 0.3538, 0.3724, 0.3138], ["O", 0.6021, 0.6842, 0.3888], ["Sc", 0.1107, 0.0695, 0.6087], ["O", 0.5855, 0.7456, 0.6632], ["O", 0.5587, 0.1785, 0.272], ["O", 0.7033, 0.2581, 0.5587], ["Sc", 0.6125, 0.6449, 0.836], ["O", 0.5215, 0.5586, 0.0048], ["O", 0.9993, 0.2018, 0.1772], ["Sc", 0.3898, 0.1261, 0.7046], ["O", 0.3009, 0.3608, 0.0659]]}, "structure_after_r2scan": {"lattice_angstrom": [[10.494, -0.049, 0.278], [-0.049, 10.95, 0.075], [0.278, 0.075, 10.868]], "sites_fractional": [["Hf", 0.6014, 0.3943, 0.6763], ["O", 0.9649, 0.4184, 0.6856], ["Sc", 0.8916, 0.0264, 0.1608], ["Sc", 0.015, 0.3577, 0.0627], ["Sc", 0.4081, 0.2595, 0.1856], ["O", 0.0159, 0.3028, 0.8922], ["O", 0.4356, 0.1674, 0.5114], ["Sc", 0.2474, 0.5047, 0.2221], ["O", 0.9015, 0.7911, 0.3331], ["O", 0.2898, 0.5902, 0.05], ["O", 0.715, 0.055, 0.8124], ["Sc", 0.3971, 0.4458, 0.9589], ["O", 0.8705, 0.5678, 0.4366], ["O", 0.2816, 0.9628, 0.5814], ["O", 0.6662, 0.4266, 0.2708], ["Sc", 0.7899, 0.3885, 0.4265], ["Sc", 0.4381, 0.7128, 0.0851], ["Sc", 0.7195, 0.652, 0.5447], ["Hf", 0.1735, 0.6564, 0.9237], ["Sc", 0.9638, 0.8167, 0.6987], ["O", 0.7245, 0.0264, 0.5631], ["Sc", 0.1279, 0.3573, 0.753], ["O", 0.9467, 0.1302, 0.5307], ["O", 0.3605, 0.083, 0.2153], ["Sc", 0.3359, 0.5542, 0.6711], ["O", 0.7393, 0.9753, 0.3012], ["O", 0.2415, 0.4871, 0.8345], ["O", 0.3507, 0.7044, 0.5247], ["Sc", 0.8611, 0.4438, 0.8438], ["Sc", 0.0947, 0.9844, 0.8907], ["O", 0.5008, 0.9599, 0.3918], ["Sc", 0.626, 0.1249, 0.4402], ["Sc", 0.6959, 0.9352, 0.9595], ["Sc", 0.0307, 0.5153, 0.5369], ["O", 0.734, 0.3052, 0.8001], ["Sc", 0.7396, 0.2562, 0.18], ["O", 0.546, 0.8282, 0.1872], ["Sc", 0.878, 0.9405, 0.446], ["Sc", 0.7304, 0.793, 0.2519], ["O", 0.7367, 0.1044, 0.0729], ["Sc", 0.5489, 0.0187, 0.1989], ["O", 0.0525, 0.8011, 0.8739], ["O", 0.2909, 0.8357, 0.0403], ["Sc", 0.1552, 0.8832, 0.1734], ["O", 0.005, 0.0146, 0.3076], ["O", 0.261, 0.8621, 0.3324], ["O", 0.8085, 0.6365, 0.1657], ["O", 0.0585, 0.9945, 0.0662], ["Sc", 0.4482, 0.7798, 0.3596], ["Sc", 0.4043, 0.9355, 0.919], ["O", 0.2169, 0.2143, 0.6657], ["O", 0.1858, 0.1703, 0.4226], ["O", 0.6472, 0.4846, 0.507], ["O", 0.7888, 0.8142, 0.8316], ["O", 0.4883, 0.5103, 0.7885], ["Sc", 0.3936, 0.8267, 0.6575], ["O", 0.3051, 0.7227, 0.7861], ["O", 0.9887, 0.3663, 0.425], ["O", 0.01, 0.5611, 0.9328], ["Sc", 0.3269, 0.0356, 0.3988], ["Sc", 0.8946, 0.7163, 0.9882], ["O", 0.4882, 0.9645, 0.736], ["O", 0.8142, 0.8667, 0.0808], ["O", 0.0589, 0.4803, 0.1912], ["O", 0.7984, 0.2167, 0.3515], ["O", 0.537, 0.3195, 0.0415], ["O", 0.1305, 0.6201, 0.3738], ["O", 0.5456, 0.8038, 0.9326], ["Sc", 0.5166, 0.5027, 0.3782], ["O", 0.4372, 0.4257, 0.5678], ["Sc", 0.1676, 0.7664, 0.4817], ["Hf", 0.0052, 0.1989, 0.3591], ["O", 0.4085, 0.6211, 0.2619], ["Sc", 0.8088, 0.1586, 0.674], ["O", 0.0612, 0.7296, 0.1218], ["Sc", 0.677, 0.9009, 0.695], ["O", 0.4891, 0.2479, 0.7795], ["O", 0.9905, 0.0157, 0.7466], ["O", 0.5231, 0.0404, 0.0035], ["Sc", 0.3016, 0.3098, 0.5026], ["O", 0.7661, 0.5899, 0.935], ["O", 0.2686, 0.0343, 0.8417], ["Sc", 0.6923, 0.5089, 0.094], ["O", 0.2014, 0.4505, 0.5869], ["O", 0.0673, 0.6777, 0.6259], ["O", 0.7294, 0.5391, 0.7104], ["O", 0.0441, 0.8997, 0.5364], ["Sc", 0.6121, 0.1981, 0.9119], ["O", 0.8148, 0.8088, 0.5851], ["O", 0.8188, 0.3803, 0.0488], ["Hf", 0.971, 0.6287, 0.2706], ["O", 0.3627, 0.3842, 0.3276], ["O", 0.616, 0.6933, 0.39], ["Sc", 0.1088, 0.0646, 0.5993], ["O", 0.5746, 0.7423, 0.6647], ["O", 0.5728, 0.1882, 0.2671], ["O", 0.6974, 0.2652, 0.5647], ["Sc", 0.6186, 0.6482, 0.8371], ["O", 0.5328, 0.5698, 0.0153], ["O", 0.9599, 0.2175, 0.1734], ["Sc", 0.3831, 0.1178, 0.6962], ["O", 0.2783, 0.3586, 0.0961]]}, "run_times": ["r²SCAN and HSE06 on the channel's crystal in our DFT code (4 atoms): 11 s on 16 vCPUs (Intel Xeon).", "melt and quench of the insulator on the channel with PET-MAD, 10 runs (284 atoms): 845 to 1,725 s each on 16 vCPUs (AMD EPYC, Intel Xeon).", "r²SCAN relaxation of the stack in our DFT code, 10 runs (374 atoms): 488 to 938 s each on 16 vCPUs (Intel Xeon).", "melt, quench and vibrations of the glass with PET-MAD, on its energy's gradient, 6 runs (102 atoms): 3,216 to 3,422 s each on 4 vCPUs (AMD EPYC).", "r²SCAN relaxation of the glass in our DFT code, 6 runs (102 atoms): 99 to 364 s each on 16 vCPUs (AMD EPYC, Intel Xeon).", "levels of the glass in our DFT code, once with HSE06 and twice with dielectric-dependent PBE0, 6 runs (102 atoms): 212 to 529 s each on 16 vCPUs (AMD EPYC, Intel Xeon)."]}